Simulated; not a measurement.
{"formula": "La3CuGeSe7", "space_group": "P6_3", "property": "Bader charges", "method": {"name": "r²SCAN+rVV10, with Bader's analysis of the density", "program": "our DFT code", "known_error": "In our tests on over 100 crystals, our DFT code's and VASP's mean charges of an element differed by 0.01 e in the median, and by about 0.3 e at most, in perchlorates, where our DFT code's match a calculation with all the electrons."}, "notes": ["Sites are numbered by element in the order of the structure's list, and are given only where an element's atoms differ by 0.05 e or more.", "A Bader charge is not an oxidation state: in a salt it's usually smaller, and in an alloy it also counts how the atoms share the space.", "Our own script averages the atoms' charges, and gives any maximum of the density on a bond between two like atoms of a non-metal or metalloid to those atoms.", "The remaining notes are on the crystal's structure and ground state.", "r²SCAN+rVV10 puts Cu's and Ag's filled d levels too high, so such a compound's gap is typically 0.6 to 1.1 eV too narrow, and can close."], "values": {"mean_charges_e": {"La": 1.85, "Cu": 0.29, "Ge": 1.04, "Se": -0.98}, "charges_of_unlike_sites_e": {"Se1": -0.92, "Se2": -1.09, "Se3": -0.9}, "mean_basin_volumes_Å3": {"La": 21.6, "Cu": 14.7, "Ge": 14.6, "Se": 30.3}}, "structure": {"cell": {"a": 10.718, "c": 6.154}, "sites": [["La", "6c", 0.1306, 0.3562, 0], ["Cu", "2a", 0, 0, 0.0274], ["Ge", "2b", "1/3", "2/3", 0.4147], ["Se", "2b", "1/3", "2/3", 0.7924], ["Se", "6c", 0.0926, 0.2524, 0.5165], ["Se", "6c", 0.1006, 0.5797, 0.2644]], "relaxed_in": "r²SCAN+rVV10", "starting_structure": "a measured one from the Crystallography Open Database"}, "ground_state": {"method": "r²SCAN+rVV10", "program": "our DFT code", "energy_above_hull_meV_per_atom": 0, "magnetic_order": "none"}, "run_times": {"this_property": ["Our DFT code, r²SCAN+rVV10 single point with Bader charges (24 atoms, 96 k-points): 35 s on 16 vCPUs (AMD EPYC)."]}}